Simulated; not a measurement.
{"formula": "Co3Ni2Ir2", "space_group": "C2/m", "property": "orbital make-up of the electronic states", "method": {"name": "r²SCAN, with Löwdin's projections of the states", "program": "our DFT code", "known_error": "In our tests on 61 crystals, our DFT code and VASP agreed within 0.05 eV on a centre and 1 point on a share nine times in ten, but another choice of orbitals often changes a share by 10 to 60% of itself, and typically moves a centre by 0.1 eV, or by 0.3 for an early metal's d and 0.7 for a metal's p."}, "notes": ["Our DFT code projects the states on free atoms' orbitals, made orthogonal by Löwdin's method, and our own script averages over energy, so counts and shares are approximate.", "A shell's centre is the mean energy of the middle 80% of its filled states, over all its element's atoms, and its marks are the means around their 10% and 90% points. Its count includes its share of the bonds, so a formally empty shell has one too.", "Energies are from the Fermi level, and states are counted down to −12 eV. A shell may have gaps between its marks, so its centre is a mean and needn't be a level. Weight in a distant band can pull a mark far out, and the centre too.", "Densities of states are of both spins, and are converged to about 5%, except beside narrow peaks and in dips. Those at the Fermi level are averaged over about 0.1 eV, so beside a steep edge they take in its tail.", "The rest of the states lies in shells that aren't named, such as most elements' outer s, or in no orbital, as between the atoms. Most metals' empty p shells aren't projected on, so their neighbours' counts and shares take in part of that weight.", "These states are calculated without spin–orbit coupling, which would split Ir 5d.", "The remaining notes are on the crystal's structure and ground state.", "r²SCAN puts the magnetic metals Cr, Fe and Co too low in energy beside many of their compounds, so one that has been made can seem unstable, most of all where that element is among its competing phases.", "The magnetic orders were compared without spin–orbit coupling, which is strong on Ir, and can change which is lowest.", "r²SCAN can give a metal moments that are too large, or that the real one lacks, and can choose the wrong order."], "structure": {"cell": {"a": 8.008, "b": 3.645, "c": 5.83, "beta": 99.75}, "sites": [["Co", "2a", 0, 0, 0], ["Co", "4i", 0.2896, 0, 0.85], ["Ni", "4i", 0.1443, 0, 0.4322], ["Ir", "4i", 0.4231, 0, 0.278]], "relaxed_in": "r²SCAN", "starting_structure": "a calculated one from the Alexandria database"}, "values": {"filled_shells": {"Co 3d": {"electrons_per_atom": 7.7, "centre_eV": -2.94, "lower_mark_eV": -5.2, "upper_mark_eV": -0.7}, "Ni 3d": {"electrons_per_atom": 8.8, "centre_eV": -2.26, "lower_mark_eV": -4.6, "upper_mark_eV": -0.7}, "Ir 5d": {"electrons_per_atom": 8.1, "centre_eV": -3.54, "lower_mark_eV": -5.8, "upper_mark_eV": -0.8}}, "states_at_the_fermi_level_per_eV_per_atom": 0.74, "mean_states_per_eV_per_atom_in_ranges_from_the_fermi_level": {"−1.5 to 0 eV": 1.36, "−0.3 to 0 eV": 0.89, "0 to 0.3 eV": 0.79, "0 to 1.5 eV": 0.99}, "shares_at_the_fermi_level_percent": {"Co 3d": 49, "Ni 3d": 22, "Ir 5d": 20, "the rest": 9}, "states_at_the_fermi_level_per_eV_per_atom_of_its_element": {"Co 3d": 0.85, "Ni 3d": 0.57, "Ir 5d": 0.52}}, "ground_state": {"method": "r²SCAN", "program": "our DFT code", "energy_above_hull_meV_per_atom": 37, "magnetic_order": "ferromagnetic"}, "notes_on_the_results": {"notes": ["Within 1.5 eV of the Fermi level the density of states, per eV and atom and averaged over about 0.1 eV, is highest (1.65) at the lower end of that range. Within 1.5 eV of the Fermi level it is lowest (0.71) at the upper end of that range."]}, "run_times": {"this_property": ["Our DFT code, r²SCAN single point with density of states (7 atoms, 726 k-points, 4,800-point k-mesh for the density of states, spin-polarised): 99 s on 16 vCPUs (AMD EPYC)."]}}